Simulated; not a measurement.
{"formula": "Ca3MgO4", "space_group": "Pmmm", "property": "core-level binding energy in X-ray photoemission", "of": {"line": "Ca 2p3/2"}, "method": {"name": "HSE06 without the valence electrons' spin–orbit coupling, with a core electron taken out of one atom in a supercell of 64 atoms, and the valence electrons relaxed (ΔSCF)", "program": "dft", "known_error": "In our tests without moments, this calculation in HSE06 missed 25 measured lines of B to Ti by 0.45 eV on average, mostly on the low side."}, "notes": ["The hole leaves the supercell charged. The DFT code adds 0.64 eV for its periodic images, with the electrons' permittivity of 3.5 that it gives in r²SCAN.", "Counted from the valence band's top, an energy tells as much of that top as of the atom's charge, and a spectrum that is counted from the Fermi level would lie higher.", "The sites of Ca are numbered as the structure lists them, and a value without a site is the mean over its atoms.", "The energies are the calculation's own, with no measured line to set their scale. In the supercell, the DFT code's search for a lower state of the electrons was off. Satellites, vibrations and surfaces are left out.", "The remaining notes are on the crystal's structure and ground state.", "The gap in r²SCAN is typically 20 to 30% too narrow, by our tests."], "structure": {"cell": {"a": 3.284, "b": 4.7, "c": 6.607}, "sites": [["Ca", "1a", 0, 0, 0], ["Ca", "2t", 0.5, 0.5, 0.2577], ["Mg", "1c", 0, 0, 0.5], ["O", "1e", 0, 0.5, 0], ["O", "1g", 0, 0.5, 0.5], ["O", "2s", 0.5, 0, 0.2707]], "relaxed_in": "r²SCAN", "starting_structure": "a calculated one from the Open Quantum Materials Database"}, "values": {"binding_energy_from_the_valence_band_top_eV": 342.06, "binding_energy_from_the_valence_band_top_by_site_eV": {"Ca1": 342.61, "Ca2": 341.79}, "counted_from": "the valence band's top"}, "ground_state": {"method": "r²SCAN", "program": "dft", "energy_above_hull_meV_per_atom": 85, "magnetic_order": "none"}, "notes_on_the_results": {"notes": ["The same calculation in plain r²SCAN gives a mean of 345.30 eV. Part of that difference is the core's own, and alike in all of the element's crystals."]}, "run_times": {"this_property": ["HSE06 single point (8 atoms, 32 k-points): 8 s on 16 vCPUs (AMD EPYC).", "r²SCAN DFPT permittivity and Born charges with their ground state (8 atoms, 96 k-points, further k-points of its own for the field's response): 15 s on 4 vCPUs (AMD EPYC).", "pydefect, image-charge correction: 3 s on 4 vCPUs (AMD EPYC).", "HSE06 ΔSCF core-level binding energy from a ground state and a spin-polarised core-hole run, 2 runs (64 atoms, 4 k-points): 14 to 15 min each on 16 vCPUs (AMD EPYC).", "r²SCAN single point (8 atoms, 32 k-points): 5 s on 4 vCPUs (AMD EPYC).", "r²SCAN ΔSCF core-level binding energy from a ground state and a spin-polarised core-hole run, 2 runs (64 atoms, 4 k-points): 46 to 60 s each on 16 vCPUs (AMD EPYC).", "Together these used 8.2 vCPU-hours."]}}